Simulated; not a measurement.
{"formula": "Sc2Pd2In", "space_group": "Immm", "property": "plasma frequency and Fermi velocity", "method": {"name": "r²SCAN", "program": "The DFT code and BoltzTraP2 26.3.1", "known_error": "In our tests on 28 metals, its plasma frequencies missed the measured ones by 13% in the median and were mostly too high, most of all in the magnets Fe and FeSn, at 1.7 and 2.6 times the measured."}, "notes": ["BoltzTraP2 interpolated the bands from 861 irreducible k-points. The sums over the Fermi surface are at 300 K, without spin–orbit coupling. The plasma frequency is Drude's, unscreened. All electrons are taken to have one mean free path λ, which isn't calculated. Correlations that make electrons heavier are left out."], "caution": "The crystal's structure or ground state is in some doubt; see the notes after the results.", "values": {"plasma_frequency_eV": 3.99, "rms_fermi_velocity_1e5_m_per_s": 4.48, "resistivity_times_mean_free_path_1e-16_ohm_m2": 14.9, "lowest_plasma_frequency_eV": 2.19, "highest_plasma_frequency_eV": 4.68, "resistivity_times_mean_free_path_along_best_axis_1e-16_ohm_m2": 10.8, "resistivity_times_mean_free_path_along_worst_axis_1e-16_ohm_m2": 42.5}, "structure": {"cell": {"a": 4.537, "b": 5.646, "c": 7.539}, "sites": [["Sc", "4i", 0, 0, 0.2978], ["Pd", "4g", 0, 0.2707, 0], ["In", "2b", 0, 0.5, 0.5]], "relaxed_in": "r²SCAN", "starting_structure": "a calculated one from the Alexandria database"}, "ground_state": {"method": "r²SCAN", "program": "dft", "energy_above_hull_meV_per_atom": 75, "magnetic_order": "none"}, "notes_on_the_results": {"notes": ["The plasma frequency is 4.68 eV along a, 4.59 along c and 2.19 along b, with a root mean square of 3.99. On their own k-mesh, these sums have 0.59 states per eV and atom at the Fermi level.", "The resistivity times λ is 10.8 × 10⁻¹⁶ Ω m² along c, 11.7 along a and 42.5 along b, with a harmonic mean of 14.9.", "The remaining notes are on the crystal's structure and ground state.", "The crystal lies 75 meV per atom above another structure of this formula, one built by analogy with a form of Lu₂Pd₂In, in space group P4/mbm."]}, "run_times": {"this_property": ["r²SCAN single point with band energies, 4 runs (5 atoms, 576 k-points): from 15 s (bands at 129 k-points) to 41 s (bands at 320 k-points) on 4 vCPUs (Intel Xeon), summing to 1.9 min.", "r²SCAN single point with band energies (5 atoms, 576 k-points, bands at 861 k-points): 27 s on 16 vCPUs (Intel Xeon).", "BoltzTraP2, band interpolation and Boltzmann transport, 3 runs (5 atoms, 5 bands): from 4 s (129 irreducible k-points) to 6 s (861 irreducible k-points) on 4 vCPUs (AMD EPYC), summing to 14 s.", "Together these used 16 vCPU-minutes."]}}